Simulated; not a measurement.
{"film": "Ru", "face": "Ru(0001)", "precursor": "Ru(tmm)(CO)3", "co_reactants": ["CH3OH"], "abbreviations": {"tmm": "trimethylenemethane, C4H6"}, "about": "A calculated cycle of thermal atomic layer deposition (ALD), in growth on one face of the film itself, so it says nothing of nucleation on another material. Its values are calculated, and use a measurement only where they say so. The precursor and the process may never have been tried, and volatility wasn't calculated. * marks an adsorbed species, (g) a gas and (s) a solid. Formulas show which atoms are joined, and no multiple bonds.", "caveat": "In rev-vdW-DF2's tests of this slab with Cl, CO and an adatom, a finer k-mesh than the energies' moved an energy of adsorption by up to 0.01 eV (0.5%), a wider cell (where the site was the same) by 0.01 eV (0.6%), and more held layers by 0.07 eV (3.3%), where the percentages are of those energies' mean size.", "series": ["Thermal ALD on Ru(0001) with CH3OH, in which the metal's precursor changes", "Thermal ALD on Ru(0001) from Ru(tmm)(CO)3, in which the co-reactant changes", "Thermal ALD from Ru(tmm)(CO)3 and CH3OH, in which the film or its face changes"], "conditions": "Ru(tmm)(CO)3 at 10 Pa for 2 s, then CH3OH at 100 Pa for 10 s, each followed by 5 s in vacuum.", "method": {"slab": "The slab was cut from the crystal at rev-vdW-DF2's lattice (a = 2.711, c = 4.276 Å), and is 6.4 Å thick, with its lowest 50% of atoms held.", "dft": "Plane-wave PAW DFT in our DFT code. Each adsorbed fragment and each step was calculated alone on a slab about 11 to 14 Å wide. Learned potentials proposed poses and paths, and rev-vdW-DF2 gave the structures and the adsorbates' harmonic vibrations. r²SCAN+rVV10, optB88-vdW and RPBE are single points on those. optB88-vdW is close kin to rev-vdW-DF2, so their agreement shows little. RPBE has no dispersion, and can leave a molecule unbound on those structures, which acts as a false barrier to its landing, so its kinetics means little for bulky precursors.", "network": "The steps were listed by rule: the loss of each ligand, the scissions of small fragments, chosen transfers of H and of ligands, and the ways to volatile products. A step outside that list may be faster. A metal complex or silane that any of our cycles doses is taken only in the pose in which it lands, even where a step makes it on the face. Some have a form that is lower by 0.2 to about 2 eV, so such a step can be far too slow. A larger ligand breaks down only by the one or two routes that a rough search with the learned potential PET-MAD found easiest, and takes H in one order. That choice matters: for one Ru precursor, adding other cycles' carbon fragments cut the growth 7 to 600 times, and the precursor's own deposition thousands of times.", "rates": "Harmonic transition-state theory, on the adsorbates' own modes less a saddle's lowest, with those under 50 cm⁻¹ raised to that, and ideal gases with their full entropy. There's no tunnelling, and equivalent paths count once. Diffusion and a molecule's landing in its adsorbed state are assumed to have no barrier. An atom joins or leaves a solid, with no barrier, as a bare adatom. On a flat face a lone one usually lies well above the solid, so the last ligand may leave more easily at a real step or island. A metal atom can also do so with one of the face's O, as at a kink, and in a further run with one halogen. Either can give etching, which may or may not be real. Where DFT's layers of a compound film's own elements, or of Al or Zn, gather into islands, atoms also pass straight between those and the solids, which can speed etching as well as growth, though a step's values are a lone adatom's. Other atoms first have to leave theirs.", "simulation": "Our own mean-field rate equations, with 15 sites a nm² and nothing fitted to measurements, ran from the clean face for up to 100 cycles. Residues can go on building up for thousands, so even a growth that isn't marked as still changing may later fall, or stop. By-products never return, one with a metal, Si or B but no C or H leaves no faster than its vapour pressure in that functional allows (where it isn't also a reactant, and the calculated solids and 100 Pa of O2 can make it up; RPBE's is often many powers of ten above the others', and can give false etching), and the face keeps its structure. In a cycle, residues stay on top and block the face, and a solid that their chemical potentials favour is only noted. The precursor was also run by itself, on the steps that all its cycles on this face share, and once more with its metal's carbides, nitrides, oxides and phosphides free to grow and one atomic layer of the film within reach. Any carbon of its own can also become graphite, with no barrier, in a third such run, and in no other. In those three its own O, and its N except on a nitride, are crowded as its other fragments are. No other solid has a surface of its own, so the model can miss the growth of an oxide that ends a real window. The cycles ended sooner only where they repeated exactly, or were very slow to integrate. Any others are marked as still changing if their deposit varied by over 5% plus 0.005 atoms a nm² in the last 30, unless they swing. A swing's mean can depend on the time steps. Bare foreign adatoms that are under 1e-20 a site name no solid, unless the face also holds islands of them, or bare carbon chains.", "crowding": "A fragment's binding weakens as in DFT's layers of it, or of one with the same two or more atoms other than H, and steeply beyond the densest, which a small cell can make too sharp for a large ligand. Any other, and NH3, is raised by the layer's spreading pressure times its van der Waals footprint, and if it's volatile by at most its binding. Any attraction in DFT's layers is left out, unless single atoms gather into islands. A gas with a calculated vapour pressure counts as volatile above 1e-4 Pa, a sharp switch that can itself start or stop the growth. Only this cycle's own layers lend their curves, so another cycle on this face may crowd the same fragment differently. A molecule that may lie on top of the layer takes almost no room, so one that evaporates slowly can pile up past a layer. A metal complex's saddle is raised as its reactants are, and any other by the mean of its two sides. There are no hydrogen bonds between unlike species, so NH3 and H2O are hindered too much. In 5678 of our rev-vdW-DF2 calculations of a fragment or a saddle in a layer of another, made after this rule was chosen, the mean rise was 0.52 eV, and 0.80 eV by this rule, whose mean error was 0.50 eV (77% of the rises' mean size). 40% of those layers were of O, CO, Cl or F, and 75% on pure metals. A full layer can jam, since a step's products need their whole size in it, which can give a false lack of growth. Growth can be very sensitive to those sizes: making one residue 7% smaller cut one cycle's a hundredfold, and giving fragments that differ only in H their own sizes, in place of one, moved some onsets by over 200 K, in several functionals alike. The model also assumes that H crowds only H, that bare metal atoms crowd only each other, that a co-reactant's own O, N, halogen, Si, B, Al or Zn species crowd only each other (but for O beside a halide or oxide precursor), and that all the rest crowd each other. In DFT's layers those groups do crowd each other. The assumption stands in for a real layer's defects and for reactions on top of it, so the groups' amounts can add up to more than a real face holds. One further run has a single group. Where a layer was calculated in two cells, and its lone fragment binds more strongly in the wider one than in the narrower, that gain is left out, as is any smaller repulsion."}, "checks_against_measurements": ["This model missed our pass mark against published processes (70% of each outcome right, and temperatures within 50 K, better than guessing their median and 75% in order). So did an earlier version, whose cases guided its changes. It ran at its own doses, on flat faces, and is fitted to no case, but wasn't built blind to any. Growth counted, self-limited or not, at any temperature that the paper tried, unless one foreign solid stayed favoured. The figures are rev-vdW-DF2's. Its new cases are too few for a pass. Of 6 processes that grew the metal, it grew it in 3, but all of those are just old cases with one more dose. In 6 that grew an oxide or a nitride, it grew no metal, but nothing else either. For 7 precursors, its temperatures of decomposition were a mean 219 K from the published ones (42% of the absolute temperature; +162 K with its sign), or 120 K (23%; +40 K) if their carbon can become graphite, against 85 K for guessing their median. Many of the published ones are only upper bounds, and one is disputed. On the old cases, which are no test of the changes, it grew the metal in 19 of the 24 that did (RPBE in 4, and rev-vdW-DF2 in 2 if every adsorbate crowds every other), and wrongly in 3 of the 11 that didn't. It was off by 78 K (16%; +58 K) in 18 lowest reported temperatures of growth, against 47 K for guessing, and by 267 K (50%; +255 K) in 8 of decomposition, or 126 K (24%; +37 K) with graphite, against 86 K. Temperatures outside 50 to 650 °C count as those ends, and without graphite 9 of the 15 precursors didn't decompose below 650 °C. Most of the processes that grew the metal burn the ligands of Ru, Rh or Ir, and none confirms the model's growth from a chloride, or of a silicide or an aluminide.", "Against the tabulated enthalpies of 26 whole reactions of 12 precursors (halides, carbonyls and RuO₄), for each molecule of precursor, the mean absolute error was 1.57 eV (47% of the mean size) in rev-vdW-DF2, 1.59 (47%) in r²SCAN+rVV10, 1.94 (57%) in optB88-vdW and 1.76 (52%) in RPBE. Every one was too far uphill in every method, so the methods' spread doesn't show this error. VASP repeated three of them in all but RPBE, and was a further 0.05 to 0.36 eV uphill (2% to 13% of the error). In rev-vdW-DF2, 93 differences between them of over 0.3 eV (5.1 on average) were 15% off, and 95% had the right sign. So rev-vdW-DF2 missed our pass mark (0.5 eV and 15%). For 3 that burn two precursors' ligands, the mean absolute error was 5.53 eV (8.9% of the mean size) in rev-vdW-DF2, 4.46 (7.1%) in r²SCAN+rVV10, 5.67 (9.1%) in optB88-vdW and 4.88 (7.8%) in RPBE. So rev-vdW-DF2 missed our pass mark (the same).", "Against 15 barriers of small molecules on Ru, Rh, Ir and NiAl, derived from measurements (three are those of functionals that match molecular beams, one of them RPBE), the mean absolute error was 0.41 eV (46% of the mean size) in rev-vdW-DF2, 0.50 (55%) in r²SCAN+rVV10, 0.35 (39%) in optB88-vdW and 0.16 (18%) in RPBE. On average rev-vdW-DF2 put the 7 from the gas 0.56 eV (77%) too low, the 5 splittings on the surface 0.29 eV (31%) too low and the 3 recombinations 0.28 eV (22%) too high. In rev-vdW-DF2, 29 differences between them of over 0.2 eV (0.87 on average) were 58% off, and 86% had the right sign. So rev-vdW-DF2 missed our pass mark (0.2 eV and 25%, with differences under 50% off and 85% right in sign). RPBE met it. Trends between faces are barely tested. No measured case had a halogen, a precursor or a large ligand, or was on Mo or a silicide.", "Against 9 binding energies of H, O and small molecules on Ru, Rh and Ir, derived from measurements, the mean absolute error was 0.33 eV (29% of the mean size) in rev-vdW-DF2, 0.49 (43%) in r²SCAN+rVV10, 0.33 (29%) in optB88-vdW and 0.29 (25%) in RPBE. In rev-vdW-DF2, all of them were too strong. RPBE's error is mostly that of NH₃ and two alkanes, which it binds too weakly or not at all. In rev-vdW-DF2, 7 differences between them of over 0.2 eV (0.61 on average) were 25% off, and 100% had the right sign. So rev-vdW-DF2 missed our pass mark (0.2 eV and 25%, with differences under 50% off and 85% right in sign). Trends between faces are barely tested. No measured case had a halogen, a precursor or a large ligand, or was on Mo or a compound."], "this_network": {"fragments": 58, "steps": {"with a saddle": 81, "with no saddle on their lowest proposed path": 2, "with an estimated top": 2}, "layers": 11}, "how_steps_are_given": "Each functional's list is the reaction energy and the barrier (electronic, in eV), and log10 of the rate constant per second at 200, 300 and 400 °C. All are for the bare face, and count from reactants that lie apart, so crowding changes them. A rate is the constant times each reactant's coverage, and a landing's is for one site at its dose's pressure. The bonds and the prefactor are rev-vdW-DF2's, and the prefactor goes with the electronic barrier at 300 °C. The lists of fastest steps rank only scissions, chosen transfers and desorption, and not additions or most other reverse steps, which may be faster.", "cycle": {"simulation": "rev-vdW-DF2's at 375 °C", "outcome": "unlimited growth, with solid C favoured; the precursor by itself deposits more if its residues can form RuC (which is unstable to its elements at 300 °C, and so stands for an impure film)", "its last cycle's balance for each Ru atom, to two figures, without traces but with side reactions, which an endless supply of gas can make huge": "Ru(tmm)(CO)3(g) + 0.062 CH3OH(g) → Ru(s) + 2 C2H2(g) + 3 CO(g) + 1.1 H2(g)", "route": "One closed route along that cycle's net flows, for one unit of Ru. Others run beside it, so its net reaction needn't be the balance. On balance this route takes up no CH3OH.", "net": {"reaction": "Ru(tmm)(CO)3(g) → Ru(s) + 2 C2H2(g) + 3 CO(g) + H2(g)", "electronic energy, and free energy at 200, 300 and 400 °C with each gas at 1 bar, in eV": {"rev-vdW-DF2": [6.99, 2.92, 2.18, 1.44], "r²SCAN+rVV10": [7.49, 3.42, 2.68, 1.94], "optB88-vdW": [6.82, 2.74, 2.0, 1.26], "RPBE": [6.42, 2.35, 1.61, 0.87]}, "agreement": "The functionals agree on the sign at 300 °C, where they differ by up to 1.07 eV, or 51% of its mean size.", "by_other_methods": {"about": "Enthalpy at 298 K, partly from measurement. The gases and the solid's free atoms are in each method, in Gaussians, with rev-vdW-DF2's vibrations. The atoms condense by their elements' measured enthalpies of sublimation (CRC Handbook, 2000), and a compound forms from its elements in rev-vdW-DF2. It has no spin–orbit coupling, whose lowering of a heavy atom would put deposition further downhill. No rate or simulation uses it. Against the tabulated enthalpies of 12 reductions of gaseous halides and oxides by H₂, the mean absolute error was 0.46 eV (20% of the mean size) in ωB97M-V, 0.55 (23%) in ωB97M(2) and 0.35 (15%) in CCSD(T). So ωB97M-V missed our pass mark (0.5 eV and 15%). On the 26 reactions by which the slabs' methods were checked, the mean absolute error was 0.72 eV (21% of the mean size) in ωB97M-V, 0.85 (25%) in ωB97M(2) and 0.32 (9.4%) in CCSD(T). On the 3 that burn ligands, the mean absolute error was 1.68 eV (2.7% of the mean size) in ωB97M-V, 1.68 (2.7%) in ωB97M(2) and 0.32 (2.1%) in CCSD(T) (on the 1 that gave a value). No scored case had Rh or Ir.", "enthalpy_at_25_°C_eV": {"CCSD(T)": 5.39, "ωB97M-V": 5.01, "ωB97M(2)": 5.89}}}, "doses": [{"dose": "Ru(tmm)(CO)3", "sum": "Ru(tmm)(CO)3(g) → Ru(s) + 2 C2H2(g) + 3 CO(g) + H2(g)", "steps": [{"step": "Ru(tmm)(CO)3(g) → Ru(tmm)(CO)3*", "rev-vdW-DF2": [-3.4, 0.0, 3.7, 3.7, 3.6], "r²SCAN+rVV10": [-4.0, 0.0, 3.7, 3.7, 3.6], "optB88-vdW": [-3.22, 0.0, 3.7, 3.7, 3.6], "RPBE": [-1.07, 0.0, 3.7, 3.7, 3.6]}, {"step": "Ru(tmm)(CO)3* → Ru(tmm)(CO)2* + CO*", "rev-vdW-DF2": [-0.79, 0.26, 9.1, 9.7, 10.1], "r²SCAN+rVV10": [-0.8, 0.28, 8.9, 9.4, 9.9], "optB88-vdW": [-0.86, 0.24, 9.4, 9.9, 10.2], "RPBE": [-0.97, 0.3, 8.7, 9.3, 9.8], "bonds_at_the_saddle": "Ru–C 2.22 Å", "log10_prefactor": 11.9}, {"step": "Ru(tmm)(CO)2* → Ru(tmm)(CO)* + CO*", "rev-vdW-DF2": [-0.39, 0.41, 9.2, 9.9, 10.4], "r²SCAN+rVV10": [-0.47, 0.44, 8.8, 9.6, 10.2], "optB88-vdW": [-0.28, 0.43, 9.0, 9.7, 10.3], "RPBE": [-0.26, 0.42, 9.1, 9.8, 10.4], "bonds_at_the_saddle": "Ru–C 3.21 Å", "log10_prefactor": 13.5}, {"step": "Ru(tmm)(CO)* → Ru(tmm)* + CO*", "rev-vdW-DF2": [0.23, 0.48, 7.5, 8.4, 9.1], "r²SCAN+rVV10": [0.2, 0.53, 6.9, 8.0, 8.7], "optB88-vdW": [0.21, 0.4, 8.3, 9.1, 9.7], "RPBE": [0.16, 0.44, 7.9, 8.8, 9.4], "bonds_at_the_saddle": "Ru–C 2.69 Å", "log10_prefactor": 12.6}, {"step": "Ru(tmm)* → Ru(CH2C(CH)CH2)* + H*", "rev-vdW-DF2": [-0.4, 0.43, 9.2, 9.9, 10.4], "r²SCAN+rVV10": [-0.4, 0.48, 8.7, 9.4, 10.0], "optB88-vdW": [-0.44, 0.43, 9.2, 9.9, 10.4], "RPBE": [-0.4, 0.38, 9.7, 10.3, 10.7], "bonds_at_the_saddle": "C–H 1.57 Å", "log10_prefactor": 13.7}, {"step": "Ru(CH2C(CH)CH2)* → Ru* + CH2C(CH)CH2*", "rev-vdW-DF2": [0.27, 0.71, 5.8, 7.1, 8.0], "r²SCAN+rVV10": [0.29, 0.79, 5.0, 6.4, 7.4], "optB88-vdW": [0.32, 0.73, 5.6, 6.9, 7.9], "RPBE": [0.28, 0.73, 5.6, 7.0, 7.9], "bonds_at_the_saddle": "Ru–C 2.71 Å", "log10_prefactor": 13.4}, {"step": "CH2C(CH)CH2* → CH2C(C)CH2* + H*", "rev-vdW-DF2": [-0.33, 0.27, 11.1, 11.5, 11.8], "r²SCAN+rVV10": [-0.38, 0.26, 11.2, 11.6, 11.8], "optB88-vdW": [-0.29, 0.3, 10.7, 11.2, 11.5], "RPBE": [-0.29, 0.3, 10.7, 11.2, 11.5], "bonds_at_the_saddle": "C–H 1.59 Å", "log10_prefactor": 13.8}, {"step": "CH2C(C)CH2* → CH2C(C)CH* + H*", "rev-vdW-DF2": [0.1, 0.64, 7.6, 8.6, 9.3], "r²SCAN+rVV10": [0.06, 0.63, 7.7, 8.7, 9.4], "optB88-vdW": [0.21, 0.74, 6.5, 7.7, 8.5], "RPBE": [0.19, 0.72, 6.8, 7.9, 8.7], "bonds_at_the_saddle": "C–H 1.65 Å", "log10_prefactor": 14.2}, {"step": "CH2C(C)CH* → CH2CC* + CH*", "rev-vdW-DF2": [-0.5, 0.8, 5.6, 7.0, 8.0], "r²SCAN+rVV10": [-0.6, 0.85, 5.0, 6.5, 7.6], "optB88-vdW": [-0.48, 0.77, 5.9, 7.2, 8.2], "RPBE": [-0.49, 0.66, 7.0, 8.2, 9.0], "bonds_at_the_saddle": "C–C 1.87 Å", "log10_prefactor": 14.0}, {"step": "CH2CC* → CH2C* + C*", "rev-vdW-DF2": [-0.57, 1.02, 2.2, 4.1, 5.4], "r²SCAN+rVV10": [-0.69, 1.01, 2.3, 4.1, 5.4], "optB88-vdW": [-0.57, 1.03, 2.1, 4.0, 5.3], "RPBE": [-0.53, 1.03, 2.1, 4.0, 5.3], "bonds_at_the_saddle": "C–C 2.02 Å", "log10_prefactor": 13.1}, {"step": "CH2C* → CHC* + H*", "rev-vdW-DF2": [-0.1, 0.81, 6.2, 7.5, 8.4], "r²SCAN+rVV10": [-0.18, 0.77, 6.6, 7.8, 8.7], "optB88-vdW": [0.03, 0.94, 4.8, 6.3, 7.4], "RPBE": [0.05, 0.93, 4.9, 6.4, 7.4], "bonds_at_the_saddle": "C–H 1.48 Å", "log10_prefactor": 14.6}, {"step": "CO* → CO(g)", "times": "3", "rev-vdW-DF2": [2.03, 2.03, -5.3, -1.7, 0.8], "r²SCAN+rVV10": [2.22, 2.22, -7.3, -3.4, -0.6], "optB88-vdW": [1.99, 1.99, -4.8, -1.3, 1.1], "RPBE": [1.65, 1.65, -1.2, 1.7, 3.7], "log10_prefactor": 16.2}, {"step": "CH* + C* → CHC*", "rev-vdW-DF2": [0.3, 1.35, -1.4, 1.1, 2.9], "r²SCAN+rVV10": [0.41, 1.48, -2.8, 0.0, 1.9], "optB88-vdW": [0.32, 1.36, -1.5, 1.1, 2.8], "RPBE": [0.26, 1.31, -0.9, 1.5, 3.2], "bonds_at_the_saddle": "C–C 2.12 Å", "log10_prefactor": 13.0}, {"step": "CHC* + H* → C2H2*", "times": "2", "rev-vdW-DF2": [0.07, 0.75, 5.4, 6.8, 7.8], "r²SCAN+rVV10": [0.15, 0.8, 4.9, 6.4, 7.5], "optB88-vdW": [0.02, 0.75, 5.4, 6.9, 7.8], "RPBE": [0.01, 0.74, 5.5, 6.9, 7.9], "bonds_at_the_saddle": "C–H 1.59 Å", "log10_prefactor": 13.4}, {"step": "C2H2* → C2H2(g)", "times": "2", "rev-vdW-DF2": [3.22, 3.22, -17.1, -11.2, -7.1], "r²SCAN+rVV10": [3.5, 3.5, -20.1, -13.7, -9.2], "optB88-vdW": [3.0, 3.0, -14.8, -9.3, -5.5], "RPBE": [2.42, 2.42, -8.7, -4.2, -1.1], "log10_prefactor": 17.1}, {"step": "2 H* → H2*, with no saddle by assumption", "note": "Many starts of H2* fell apart as they relaxed on the learned potential PET-MAD, so the simulation lets it split and rejoin with no saddle, beside any path that has one. DFT didn't test that.", "reaction_energy_eV": {"rev-vdW-DF2": 0.71, "r²SCAN+rVV10": 0.77, "optB88-vdW": 0.67, "RPBE": 0.66}}, {"step": "H2* → H2(g)", "rev-vdW-DF2": [0.52, 0.52, 9.1, 9.9, 10.5], "r²SCAN+rVV10": [0.69, 0.69, 7.3, 8.5, 9.3], "optB88-vdW": [0.44, 0.44, 9.9, 10.6, 11.1], "RPBE": [0.28, 0.28, 11.6, 12.0, 12.3], "log10_prefactor": 14.5}, {"step": "Ru* → Ru(s)", "reaction_energy_eV": {"rev-vdW-DF2": -1.34, "r²SCAN+rVV10": -1.37, "optB88-vdW": -1.26, "RPBE": -1.24}}]}]}, "competing_reactions": {"fastest_steps_of_each_reactant_and_ligand": {"Ru(tmm)(CO)3*": [{"step": "Ru(tmm)(CO)3* → Ru(CH2C(CH)CH2)(CO)3* + H*", "rev-vdW-DF2": [-0.92, 0.36, 10.1, 10.5, 10.9], "r²SCAN+rVV10": [-1.0, 0.38, 9.9, 10.4, 10.8], "optB88-vdW": [-0.76, 0.49, 8.8, 9.5, 10.0], "RPBE": [-0.58, 0.59, 7.6, 8.5, 9.2], "bonds_at_the_saddle": "C–H 1.55 Å", "log10_prefactor": 13.7}, {"step": "Ru(tmm)(CO)3* → Ru(tmm)(CO)2* + CO*", "values": "as above"}, {"step": "Ru(tmm)(CO)3* → Ru(CO)3* + tmm*", "note": "Its top is the highest of several saddles.", "rev-vdW-DF2": [-1.14, 0.41, 8.4, 9.1, 9.6], "r²SCAN+rVV10": [-1.18, 0.39, 8.6, 9.3, 9.7], "optB88-vdW": [-1.15, 0.49, 7.6, 8.4, 9.0], "RPBE": [-1.01, 0.68, 5.6, 6.8, 7.6], "bonds_at_the_saddle": "Ru–C 2.17 Å", "log10_prefactor": 12.7}, {"step": "Ru(tmm)(CO)3* → Ru(tmm)(CO)3(g)", "rev-vdW-DF2": [3.4, 3.4, -18.3, -12.0, -7.5], "r²SCAN+rVV10": [4.0, 4.0, -24.7, -17.2, -12.0], "optB88-vdW": [3.22, 3.22, -16.4, -10.3, -6.1], "RPBE": [1.07, 1.07, 6.5, 8.5, 9.9], "log10_prefactor": 17.9}], "CH3OH*": [{"step": "CH3OH* → CH3OH(g)", "rev-vdW-DF2": [0.76, 0.76, 8.6, 9.8, 10.7], "r²SCAN+rVV10": [0.92, 0.92, 6.9, 8.5, 9.5], "optB88-vdW": [0.78, 0.78, 8.4, 9.6, 10.5], "RPBE": [0.12, 0.12, 13.0, 13.1, 13.1], "log10_prefactor": 16.5}, {"step": "CH3OH* → CH3O* + H*", "rev-vdW-DF2": [-0.69, 0.74, 7.1, 8.1, 8.8], "r²SCAN+rVV10": [-0.77, 0.8, 6.4, 7.5, 8.3], "optB88-vdW": [-0.65, 0.78, 6.6, 7.7, 8.5], "RPBE": [-0.46, 0.84, 6.0, 7.2, 8.0], "bonds_at_the_saddle": "O–H 1.43 Å", "log10_prefactor": 14.6}, {"step": "CH3OH* → CH2OH* + H*", "rev-vdW-DF2": [-0.25, 0.66, 6.6, 7.5, 8.2], "r²SCAN+rVV10": [-0.35, 0.64, 6.7, 7.6, 8.3], "optB88-vdW": [-0.1, 0.77, 5.3, 6.5, 7.3], "RPBE": [0.07, 0.88, 4.2, 5.5, 6.5], "bonds_at_the_saddle": "C–H 1.50 Å", "log10_prefactor": 13.3}], "tmm*": [{"step": "tmm* → CH2C(CH)CH2* + H*", "rev-vdW-DF2": [0.2, 0.77, 6.4, 7.6, 8.4], "r²SCAN+rVV10": [0.14, 0.75, 6.6, 7.7, 8.5], "optB88-vdW": [0.34, 0.91, 5.0, 6.4, 7.4], "RPBE": [0.33, 0.88, 5.2, 6.6, 7.6], "bonds_at_the_saddle": "C–H 1.60 Å", "log10_prefactor": 14.4}], "CO*": [{"step": "CO* → CO(g)", "values": "as above"}, {"step": "CO* → C* + O*", "rev-vdW-DF2": [-0.25, 2.03, -8.7, -5.1, -2.5], "r²SCAN+rVV10": [-0.44, 2.07, -9.1, -5.4, -2.8], "optB88-vdW": [-0.18, 2.13, -9.8, -5.9, -3.2], "RPBE": [0.21, 2.42, -12.9, -8.5, -5.4], "bonds_at_the_saddle": "C–O 1.77 Å", "log10_prefactor": 12.8}]}, "the_precursor_alone": {"about": "One dose and purge of the precursor on the clean face at 400 °C, in rev-vdW-DF2's simulation.", "gases_given_off_less_taken_up_per_nm2": {"CO(g)": 13, "H2(g)": 10, "Ru(tmm)(CO)3(g)": -4.3, "C2H2(g)": 2.2, "CH3CCH(g)": 0.023}, "left_on_each_nm2": {"C2*": 5.3, "CHC*": 0.43, "CH2CC*": 0.36, "CH*": 0.33, "C*": 0.052}, "one_of_its_routes": "Ru(tmm)(CO)3(g) → Ru(s) + C2H2(g) + 3 CO(g) + 2 H2(g) + C2*", "steps": [{"step": "Ru(tmm)(CO)3(g) → Ru(tmm)(CO)3*", "values": "as above"}, {"step": "Ru(tmm)(CO)3* → Ru(CH2C(CH)CH2)(CO)3* + H*", "values": "as above"}, {"step": "Ru(CH2C(CH)CH2)(CO)3* → Ru(CO)3* + CH2C(CH)CH2*", "note": "Its top isn't a converged saddle, but is held where a learned potential's was.", "rev-vdW-DF2": [-0.03, 0.51, 7.8, 8.9, 9.6], "r²SCAN+rVV10": [-0.03, 0.59, 7.0, 8.2, 9.0], "optB88-vdW": [-0.05, 0.41, 8.9, 9.8, 10.4], "RPBE": [-0.11, 0.17, 11.4, 11.8, 12.1], "log10_prefactor": 13.4}, {"step": "Ru(CO)3* → Ru(CO)2* + CO*", "note": "Its top isn't a converged saddle, but is held where a learned potential's was.", "rev-vdW-DF2": [-0.11, 0.21, 11.0, 11.3, 11.6], "r²SCAN+rVV10": [-0.18, 0.24, 10.7, 11.1, 11.4], "optB88-vdW": [-0.08, 0.23, 10.8, 11.2, 11.5], "RPBE": [-0.05, 0.26, 10.4, 10.9, 11.2], "log10_prefactor": 13.2}, {"step": "CH2C(CH)CH2* → CH2C(C)CH2* + H*", "values": "as above"}, {"step": "CH2C(C)CH2* → CH2C(C)CH* + H*", "values": "as above"}, {"step": "CH2C(C)CH* → CH2CC* + CH*", "values": "as above"}, {"step": "Ru(CO)2* → Ru(CO)* + CO*", "rev-vdW-DF2": [0.18, 0.41, 9.1, 9.9, 10.5], "r²SCAN+rVV10": [0.25, 0.51, 8.0, 9.0, 9.7], "optB88-vdW": [0.07, 0.33, 10.0, 10.6, 11.1], "RPBE": [-0.23, 0.13, 12.1, 12.4, 12.6], "bonds_at_the_saddle": "Ru–O 3.27 Å", "log10_prefactor": 13.5}, {"step": "CH2CC* → CH2C* + C*", "values": "as above"}, {"step": "Ru(CO)* → Ru* + CO*", "rev-vdW-DF2": [-0.19, 0.27, 10.0, 10.5, 10.9], "r²SCAN+rVV10": [-0.21, 0.27, 9.9, 10.5, 10.8], "optB88-vdW": [-0.22, 0.26, 10.1, 10.5, 10.9], "RPBE": [-0.22, 0.31, 9.6, 10.2, 10.6], "bonds_at_the_saddle": "Ru–C 2.84 Å", "log10_prefactor": 12.9}, {"step": "CH2C* → CHC* + H*", "values": "as above"}, {"step": "CHC* → C2* + H*", "rev-vdW-DF2": [0.48, 1.31, 0.7, 2.9, 4.5], "r²SCAN+rVV10": [0.42, 1.31, 0.7, 2.9, 4.5], "optB88-vdW": [0.52, 1.35, 0.3, 2.6, 4.2], "RPBE": [0.55, 1.37, 0.0, 2.4, 4.0], "bonds_at_the_saddle": "C–H 1.60 Å", "log10_prefactor": 14.4}, {"step": "CO* → CO(g)", "times": "3", "values": "as above"}, {"step": "C* + H* → CH*", "rev-vdW-DF2": [-0.05, 0.79, 4.9, 6.4, 7.5], "r²SCAN+rVV10": [0.04, 0.86, 4.2, 5.8, 7.0], "optB88-vdW": [-0.11, 0.79, 5.0, 6.4, 7.5], "RPBE": [-0.12, 0.78, 5.1, 6.6, 7.6], "bonds_at_the_saddle": "C–H 1.62 Å", "log10_prefactor": 13.4}, {"step": "2 CH* → C2H2*", "rev-vdW-DF2": [0.42, 1.22, -0.2, 2.1, 3.7], "r²SCAN+rVV10": [0.53, 1.34, -1.6, 1.0, 2.7], "optB88-vdW": [0.45, 1.23, -0.4, 2.0, 3.6], "RPBE": [0.38, 1.17, 0.3, 2.5, 4.1], "bonds_at_the_saddle": "C–C 2.09 Å", "log10_prefactor": 12.8}, {"step": "C2H2* → C2H2(g)", "values": "as above"}, {"step": "2 H* → H2*, with no saddle by assumption", "times": "2", "values": "as above"}, {"step": "H2* → H2(g)", "times": "2", "values": "as above"}, {"step": "Ru* → Ru(s)", "values": "as above"}]}, "by_thermodynamics": {"about": "Each reactant's most favourable overall reaction by itself or with the film, whatever its rate, among the calculated solids and this network's gases, by rev-vdW-DF2's free energy at 300 °C.", "Ru(tmm)(CO)3": {"reaction": "Ru(tmm)(CO)3(g) → Ru(s) + 4 C(s) + 3/2 CO2(g) + 3/2 CH4(g)", "electronic energy, and free energy at 200, 300 and 400 °C with each gas at 1 bar, in eV": {"rev-vdW-DF2": [-3.36, -4.34, -4.53, -4.72], "r²SCAN+rVV10": [-3.42, -4.4, -4.59, -4.78], "optB88-vdW": [-3.28, -4.26, -4.45, -4.64], "RPBE": [-2.65, -3.63, -3.83, -4.01]}, "agreement": "The functionals agree on the sign at 300 °C, where they differ by up to 0.76 eV, or 17% of its mean size."}, "CH3OH": {"reaction": "CH3OH(g) → 1/4 CO2(g) + 3/4 CH4(g) + 1/2 H2O(g)", "electronic energy, and free energy at 200, 300 and 400 °C with each gas at 1 bar, in eV": {"rev-vdW-DF2": [-0.68, -0.99, -1.04, -1.09], "r²SCAN+rVV10": [-0.7, -1.01, -1.06, -1.11], "optB88-vdW": [-0.68, -0.99, -1.04, -1.1], "RPBE": [-0.78, -1.09, -1.15, -1.2]}, "agreement": "The functionals agree on the sign at 300 °C, where they differ by up to 0.11 eV, or 10% of its mean size."}}, "decomposition_in_the_gas": {"method": "Single points in Gaussian bases in our DFT code, on PBE0-D3(BJ) structures, for the single steps that a search with the learned potential OrbMol-v2 found likeliest. Saddles have transition-state theory's rates, and bonds that break without one a ceiling, from rejoining at every collision. The rates are for 10 Pa of the vapour in 100 Pa of N2, and are forward ones alone, so less is lost where the products rejoin. Surfaces, chains and routes of several steps aren't counted, and can be far faster. Against 5 measured rates of silanes' and aluminium alkyls' eliminations at high pressure, the rates were off by a mean factor of 18.1 in ωB97M-V, 19.8 in PBE0-D3(BJ) and 86.0 in r²SCAN-D4. As free-energy barriers, in ωB97M-V, 8 differences between them of over 0.2 eV (0.68 on average) were 29% off, and 100% had the right sign. So ωB97M-V missed our pass mark (tenfold, with differences under 50% off and 85% right in sign). No transition metal's rate was checked, nor the slowing at low pressure. These rates aren't in the simulation.", "Ru(tmm)(CO)3": {"fastest_at_400_°C": "Ru(tmm)(CO)3 → Ru(tmm)(CO)2 + CO", "log10 of a ceiling on the calculated channels' forward rate per second at 200, 300 and 400 °C": {"ωB97M-V": [-0.9, 2.5, 4.6], "PBE0-D3(BJ)": [-3.2, 0.6, 3.2], "r²SCAN-D4": [-3.7, 0.2, 2.9], "ωB97M(2)": [-2.6, 1.1, 3.6], "CCSD(T)": [-1.5, 2.0, 4.3]}}, "CH3OH": {"fastest_at_400_°C": "CH3OH → CH3 + OH", "log10 of a ceiling on the calculated channels' forward rate per second at 200, 300 and 400 °C": {"ωB97M-V": [-27.2, -20.1, -15.0], "PBE0-D3(BJ)": [-26.3, -19.3, -14.4], "r²SCAN-D4": [-24.5, -17.9, -13.2], "ωB97M(2)": [-27.5, -20.3, -15.2], "CCSD(T)": [-26.8, -19.7, -14.8]}}}}, "simulated_growth": {"about": "Simulated every 25 °C. Growth is the metal's atoms a nm² in the last cycle, and counts from 0.15. It's unlimited, as in chemical vapour deposition, if it's over 30 or if a dose of the precursor by itself still deposits over a quarter as much after 200 to 1,900 s of it, on the shared steps, which lack any traps or routes that this cycle's add. That deposit may then still be changing, by tenfold or more. What one reactant deposits otherwise is named at about that share, and etching is a net loss of the metal. Such rates assume an endless supply of gas. Self-limited growth needn't be saturated, since the cycle may clear the residues that stop a reactant by itself. A window is where growth is self-limited, the metal's share of the deposit is within 9 at.% of the film's, the precursor doesn't go on depositing with its residues, and no foreign solid is named. One is named only if it's favoured at the end of every dose (in unlimited growth, of the precursor's), among the elements and the incomplete set of compounds, nearly all binary, that were calculated. The face also has to hold over one atom a nm² of each of its foreign elements, even if only in whole ligands, so a solid may be favoured within a window too. Of several, the one that gains most for each of its atoms is named, though another may be more stable. All four functionals put every checked deposition from a halide, a carbonyl or RuO4 too far uphill, by about half of its enthalpy's mean size, so a lack of growth, or etching, may be false even where they agree.", "doubt": "The precursor's carbon has no sink in the model's main runs, so any that stays shuts the face, and limits the growth by assumption. A lack of deposition by the precursor alone, or a window's upper end, is therefore no sign that it's stable. In the other limit, if its carbon can also become graphite with no barrier, which may be too easy, the precursor alone first goes on depositing at 300 °C in rev-vdW-DF2. Only bare C atoms and chains become graphite, so any other fragments can jam the face, and delay that by over 100 K.", "rev-vdW-DF2": {"outcomes": {"50 to 325 °C": "no growth of Ru, with solid C favoured", "350 °C": "no growth of Ru, with solid C favoured; the precursor by itself deposits more if its residues can form RuC (which is unstable to its elements at 300 °C, and so stands for an impure film)", "375 to 650 °C": "unlimited growth, with solid C favoured; the precursor by itself deposits more if its residues can form RuC (which is unstable to its elements at 300 °C, and so stands for an impure film)"}, "°C": [100, 150, 200, 250, 300, 350, 400], "Ru in a cycle": [0, 0, 0, 0, 0.034, 0.14, 0.39], "Ru from the precursor alone, with no sink for its carbon": [0, 0, 0, 0, 0.01, 0.12, 0.43], "the same if its residues can form solids": [0, 0, 0.0057, 0, 0.0053, 0.26, 1.4], "Ru from the precursor alone, if its residues can form solids, and its carbon graphite, with no barrier": [0.018, 0, 0, 0, 5.3, 5.5, 9.0], "earlier_cycles_that_did_grow_where_the_last_doesn't,_if_ten_or_more": {"350 °C": 11}, "C left in broken ligands by its first dose": [8.2, 15, 16, 15, 15, 14, 13], "at_350_°C_where_the_cycles_give_no_growth": {"left_on_each_nm2": {"C2*": 5.8, "CHC*": 0.32, "CH2CC*": 0.27, "CH*": 0.24}, "most_limiting_step": "C2H2* → C2H2(g), in the dose and purge of Ru(tmm)(CO)3. Its barrier on the bare face is 3.22 eV. Made ten times faster both ways, it raises the growth a few cycles later from 0.14 to 1.5, the most of 15 tried that pile up no residue. Over the last 20 of 200 more cycles the mean growth is 1.5 with that haste, and 0.14 without."}}, "r²SCAN+rVV10": {"outcomes": {"50 to 350 °C": "no growth of Ru, with solid C favoured", "375 °C": "no growth of Ru, with solid C favoured; the precursor by itself deposits more if its residues can form RuC (which is unstable to its elements at 300 °C, and so stands for an impure film)", "400 to 650 °C": "unlimited growth, with solid C favoured; the precursor by itself deposits more if its residues can form RuC (which is unstable to its elements at 300 °C, and so stands for an impure film)"}, "°C": [100, 150, 200, 250, 300, 350, 400], "Ru in a cycle": [0, 0, 0, 0, 0.0066, 0.072, 0.21], "Ru from the precursor alone, with no sink for its carbon": [0.014, 0, 0, 0, 0, 0.042, 0.21], "the same if its residues can form solids": [0.014, 0, 0, 0, 0, 0.067, 0.51], "Ru from the precursor alone, if its residues can form solids, and its carbon graphite, with no barrier": [0.015, 0, 0, 0, 0.0056, 5.4, 6.0], "C left in broken ligands by its first dose": [7.9, 11, 16, 16, 15, 15, 14], "at_375_°C_where_the_cycles_give_no_growth": {"left_on_each_nm2": {"C2*": 5.5, "CH2CC*": 0.44, "CHC*": 0.35, "CH*": 0.3}, "most_limiting_step": "C2H2* → C2H2(g), in the dose and purge of Ru(tmm)(CO)3. Its barrier on the bare face is 3.50 eV. Made ten times faster both ways, it raises the growth a few cycles later from 0.13 to 1.2, the most of 15 tried that pile up no residue. Over the last 20 of 200 more cycles the mean growth is 1.2 with that haste, and 0.13 without."}}, "optB88-vdW": {"outcomes": {"50 to 300 °C": "no growth of Ru, with solid C favoured", "325 to 350 °C": "unlimited growth, with solid C favoured", "375 to 650 °C": "unlimited growth, with solid C favoured; the precursor by itself deposits more if its residues can form RuC (which is unstable to its elements at 300 °C, and so stands for an impure film)"}, "°C": [100, 150, 200, 250, 300, 350, 400], "Ru in a cycle": [0, 0, 0, 0.005, 0.14, 1.6, 3.9], "Ru from the precursor alone, with no sink for its carbon": [0, 0, 0, 0.0052, 0.024, 0.96, 3.9], "the same if its residues can form solids": [0, 0, 0.006, 0, 0.047, 1.1, 6.3], "Ru from the precursor alone, if its residues can form solids, and its carbon graphite, with no barrier": [0, 0, 0, 0, 5.2, 5.5, 10], "C left in broken ligands by its first dose": [8.3, 16, 15, 15, 15, 14, 12], "at_300_°C_where_the_cycles_give_no_growth": {"left_on_each_nm2": {"CH2CC*": 3.2, "C2*": 1.8, "CHC*": 0.32, "CH*": 0.31}, "most_limiting_step": "CH2CC* → CH2C* + C*, in the dose and purge of CH3OH. Its barrier on the bare face is 1.03 eV. Made ten times faster both ways, it raises the growth a few cycles later from 0.14 to 0.33, the most of 13 tried that pile up no residue. Over the last 20 of 200 more cycles the mean growth is 0.33 with that haste, and 0.14 without."}}, "RPBE": {"outcomes": {"50 to 650 °C": "no growth of Ru, with solid C favoured"}, "°C": [100, 150, 200, 250, 300, 350, 400], "Ru in a cycle": [0, 0, 0, 0, 0, 0, 0], "Ru from the precursor alone, with no sink for its carbon": [0, 0, 0, 0, 0, 0, 0], "Ru from the precursor alone, if its residues can form solids, and its carbon graphite, with no barrier": [0, 0, 5.4, 58, 910, 3600, 4700], "C left in broken ligands by its first dose": [5.5, 9.5, 9.1, 7.7, 5.0, 4.2, 4.2], "at_400_°C_where_the_cycles_give_no_growth": {"left_on_each_nm2": {"C*": 2.3, "C2*": 2.0}, "most_limiting_step": "The face is still slowly filling with C, of which the doses remove less than they bring."}}, "rev-vdW-DF2, if every adsorbate crowds every other": {"50 to 300 °C": "no growth of Ru, with solid C favoured", "325 to 650 °C": "unlimited growth, with solid C favoured; the precursor by itself deposits more if its residues can form RuC (which is unstable to its elements at 300 °C, and so stands for an impure film)"}}, "one_simulated_cycle": {"about": "Cycle 27 of rev-vdW-DF2's simulation at 375 °C, on each nm². Only the largest amounts are given.", "doses": [{"dose": "Ru(tmm)(CO)3", "gases_given_off_less_taken_up": {"CO(g)": 0.67, "C2H2(g)": 0.35, "Ru(tmm)(CO)3(g)": -0.22, "H2(g)": 0.13}, "left_after_its_purge": {"C2*": 6.0, "CHC*": 0.25, "CH*": 0.19, "CH2CC*": 0.18}}, {"dose": "CH3OH", "gases_given_off_less_taken_up": {"H2(g)": 0.12, "C2H2(g)": 0.1, "CH3OH(g)": -0.014, "CO(g)": 0.0076, "HCHO(g)": 0.0064}, "left_after_its_purge": {"C2*": 6.2, "CHC*": 0.18, "CH*": 0.13, "CH2CC*": 0.051}}]}, "simulated_window_up_to_400_°C": {"rev-vdW-DF2": "none", "r²SCAN+rVV10": "none", "optB88-vdW": "none", "RPBE": "none", "agreement": "No functional has one.", "rev-vdW-DF2, if every adsorbate crowds every other": "none"}}